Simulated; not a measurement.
{"formula": "CdIn2Te4", "space_group": "I-42m", "property": "relaxed structure and formation energy", "method": {"name": "r²SCAN+rVV10", "program": "dft"}, "notes": ["A learned potential took the relaxation's first steps, and DFT finished it. No distortion of lower symmetry was looked for, except any that an order of spins or orbitals brings, so the crystal may be unstable against one.", "The values with spin–orbit coupling rest on a further run, with no atom moved. All the others leave it out.", "The hull is built from a list of measured and predicted phases of these elements, in the same method. Most of those were relaxed by a learned potential and then loosely by DFT, which in a few left the potential's cell as it was.", "The formation energy is relative to hcp Cd, fcc In and trigonal Te.", "Without spin–orbit coupling, a narrow gap in r²SCAN+rVV10 of a compound of Sb, Te, Hg or Tl can be too wide as well as too narrow.", "With spin–orbit coupling a gap in r²SCAN+rVV10 is usually too narrow, so it needn't be nearer the real one than the gap without."], "values": {"formation_energy_eV_per_atom": -0.471, "energy_above_hull_meV_per_atom": 0, "cohesive_energy_eV_per_atom": 2.85, "band_gap_eV": 1.01, "gap_is_direct": true, "least_direct_gap_eV": 1.01, "density_g_per_cm3": 5.76, "volume_Å3_per_atom": 35.12, "magnetic_order": "none", "formation_energy_with_spin_orbit_eV_per_atom": -0.466, "band_gap_with_spin_orbit_eV": 0.76, "least_direct_gap_with_spin_orbit_eV": 0.76, "dimensions_of_bonding": 3, "is_polar": false, "nearest_neighbours_Å": {"In–Te": 2.81, "Cd–Te": 2.83}, "neighbours": {"Cd": "4 Te at 2.83 Å [CdTe₄ tetrahedron, angles 105 to 119°]", "In": "4 Te at 2.81 Å [InTe₄ tetrahedron, angles 104 to 112°]", "Te": "2 In at 2.81 Å and 1 Cd at 2.83 Å"}, "lowest_mixture_of_other_formulas": [{"formula": "CdIn6Te10", "space_group": "C2", "share_of_atoms": 0.607, "formation_energy_eV_per_atom": -0.439, "structure_is_by_analogy": true}, {"formula": "Cd3In2Te6", "space_group": "C2", "share_of_atoms": 0.393, "formation_energy_eV_per_atom": -0.481, "structure_is_from": "Alexandria"}], "energy_above_that_mixture_meV_per_atom": -16}, "measured": ["Measured on Cd(InTe2)2 (I-4): band gap 1.27 eV (optical absorption).", "Measured on Cd(InTe2)2 (I-4): band gap 1.2 eV (295 K, photocurrent spectroscopy).", "Measured on CdIn2Te4 (I-4): band gap 1.15 eV (indirect).", "Measured on CdIn2Te4 (defect chalcopyrite, I-4): density 5.9 g/cm³.", "Measured on CdIn2Te4 (I-4): smallest direct gap 1.25 eV.", "Measured on CdIn2Te4 (I-4): smallest direct gap 1.25 eV (293 K, unpolarized, optical absorption).", "Measured on CdIn2Te4 (I-4): volume 34.10 Å³/atom (diffraction)."], "structure": {"cell": {"a": 6.234, "c": 12.651}, "sites": [["Cd", "2a", 0, 0, 0], ["In", "4d", 0, 0.5, 0.25], ["Te", "8i", 0.2228, 0.2228, 0.3866]], "relaxed_in": "r²SCAN+rVV10", "before_relaxation": {"source": "a calculated one from the Alexandria database", "space_group": "I-42m", "cell": {"a": 6.325, "c": 12.87}, "sites": [["Cd", "2a", 0, 0, 0], ["In", "4d", 0, 0.5, 0.25], ["Te", "8i", 0.2231, 0.2231, 0.3863]]}}, "notes_on_the_results": {"notes": ["Through its 4 Te, Cd shares corners with 8 In. Through its 4 Te, In shares corners with 4 Cd and 4 In (In–Te–In 103°).", "Another structure of this formula, a measured one (COD 1537379) in space group I-4, lies 2 meV per atom below the crystal, which counts as a tie, and has nearly the same volume.", "The relaxed crystal is itself among the listed phases, one built by analogy with a form of CdIn₂Se₄.", "No moments survive from a start with parallel spins.", "The band gap is direct, at Γ."], "on_the_method": {"known_error": "On compounds with a large volume per atom in our tests, it missed measured formation enthalpies by 0.06 eV per atom and volumes by 1.7% on average. Its competing phases and elements may have used any of our builds. Put on one zero, their energies agreed within 0.13 meV per atom in nine of ten, but about one magnetic run in fifty ended in another state."}}, "run_times": {"relaxation_and_ground_state": ["The learned potential PET-MAD, first guess at the structure, which DFT may not use (7 atoms): 7 s on 4 vCPUs (AMD EPYC).", "r²SCAN+rVV10 single point, 2 runs (7 atoms): 10 s (32 k-points) and 24 s (36 k-points, spin-polarised) on 4 vCPUs (Intel Xeon).", "r²SCAN+rVV10 relaxation (7 atoms, 75 k-points, 7 steps): 36 s on 4 vCPUs (Intel Xeon).", "r²SCAN+rVV10 relaxation (7 atoms, 147 k-points, 2 steps): 11 s on 16 vCPUs (Intel Xeon).", "r²SCAN+rVV10 single point with band energies, 2 runs (7 atoms, 36 k-points): 16 s (bands at 10 k-points) and 24 s (bands at 39 k-points) on 4 vCPUs (Intel Xeon).", "r²SCAN+rVV10+SOC single point with band energies (7 atoms, 32 k-points, bands at 8 k-points): 32 s on 4 vCPUs (Intel Xeon).", "r²SCAN+rVV10+SOC single point with band energies (7 atoms, 32 k-points, with a search for the band edges over many further k-points): 13 s on 16 vCPUs (Intel Xeon).", "Together these used 16 vCPU-minutes."]}}